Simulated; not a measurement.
{"property": "core-level binding energies and their shifts (XPS)", "surface": "bare NiAl(110)", "species": "SiMe3(OMe) (methoxytrimethylsilane), adsorbed whole. Its O is bonded to 1 Al of the surface.", "structure_from": "r²SCAN+rVV10 in our DFT code relaxed it, after a search with a learned potential. It's the lowest structure found in which the adsorbate stays whole, and its reactions, which may lead lower, weren't searched for. In that functional it lies at -0.73 eV from the clean slab and the free adsorbate.", "series": ["Core levels after adsorption of trimethylsilyl compounds, Me3SiX, on bare NiAl(110), changing the group X", "Core levels after adsorption of SiMe3(OMe) on bare silicides and aluminides, changing the compound"], "slab": "The slab was cut from the bulk crystal, with 4 atomic layers. The lowest 2 are held at the bulk's places. Here its cell has 32 Ni, 32 Al, Si, 4 C, 12 H and O in all, on 0.92 nm², which makes 1.08 of the added species per nm².", "definition": "A binding energy is the energy that takes one electron out of that atom's core shell, with the other electrons relaxed and the nuclei held, as in the main line of an X-ray photoelectron spectrum (XPS). It counts from the Fermi level. For a shift from a gas, the clean face's work function is added. A shift is this line less the other, so that a positive one is a higher binding energy. Its initial-state part is the change in the depth of the shell's Kohn–Sham level without a hole, and its final-state part is the rest, which is negative where the hole is better screened. Satellites, multiplets and vibrations are left out.", "method": "Plane-wave PAW DFT in VASP 6.6.1, in r²SCAN, RPBE and PBEsol, all on that one structure, with a cutoff of 450 eV, real-space projectors, Gaussian smearing of 0.15 eV, a Γ-centred 3×3 mesh, and the Coulomb kernel cut off across the vacuum. The PAW files are Ni, Al_GW, Si_GW, C, H and O. Each energy is the difference of two self-consistent total energies, with and without the hole (ΔSCF). The hole is spherical and has no spin, and the rest of the core is frozen. The runs have no spin. The electron goes to the Fermi level. Our own classical correction, for a charge and its mirror image with the calculated dipole, takes out the repulsion of the hole's periodic images. Charges are Bader's, from critic2, and count the hole's own. They're only a rough guide to a shift, since a hole makes its atom's basin swell, and the border between two atoms of one element moves easily. So a species' gain of Bader electrons overstates what the hole draws from the slab, most of all where its atom is bonded to the surface. A bond here is a distance within about 0.4 Å of the sum of two covalent radii.", "scale": "The calculation gives only differences, so each functional is made to match one measured line of each element, which no shift depends on: Si 2p3/2 at 107.1 eV in SiH4 gas (our estimate from the 107.3 eV that Ozaki et al., 2016 give for Si 2p, which we take for the doublet's centre); O 1s at 539.9 eV in H2O gas (as given by Ozaki et al., 2016); C 1s at 290.84 eV in CH4 gas (as given by Wang and Chong, 2025); Al 2p3/2 at 72.7 eV from the Fermi level in aluminium (as given by Preobrajenski et al., 2021); Ni 2p3/2 at 852.8 eV from the Fermi level in NiAl (as given by Hsu et al., 1988).", "known_errors": "Our lab check was on faces of metals, clean and with atoms or small molecules. r²SCAN missed 19 measured shifts of the substrate's own top atoms by 0.07 eV on average, or 20% of their mean size (RPBE by 0.06 eV and PBEsol by 0.06 eV), and by 0.1 at most, and had the right sign in 15 of the 15 of 0.2 eV or more. It missed 34 binding energies by 0.20 eV on average, or 0.05% (RPBE by 0.26 eV and PBEsol by 0.27 eV), and by 0.7 at most. In a change of those from one species or surface to another it missed by 0.29 eV, or 23% of the changes' mean size. That met our own marks. It had no case like this one, with such a species on this sort of substrate, so these values' errors may be larger. The scale of Al is set in a metallic crystal, and carries over to other materials less well. On such scales r²SCAN's binding energies of gases were off from measurements by -0.1 to +0.1 eV for Sn, -1.2 to -0.3 eV for Ti, -1.1 to -0.3 eV for Cr, +0.3 to +0.4 eV for Fe and +0.2 to +0.9 eV for Co (at most 0.3%), and no other element was tested. A distance between such a line and another element's has that error too, and shifts between like compounds should be surer. On the molecules by which we chose the PAW files, r²SCAN's shifts differed on average from those of all-electron PySCF, whose whole core relaxes, by 0.18 eV for Si (7%; 6 molecules; 0.11 eV in the final-state part alone), 0.03 eV for O (2%; 8 molecules; 0.05 eV in the final-state part alone), 0.05 eV for C (1%; 10 molecules; 0.03 eV in the final-state part alone), 0.15 eV for Al (6%; 6 molecules; 0.09 eV in the final-state part alone) and 0.08 eV for Ni (8%; 3 molecules; 0.23 eV in the final-state part alone). In tests on Al, Cu or Ru, a line moved by 0.02 eV on average and 0.07 at most with the holes twice as far apart, at the same coverage (6 holes, in PBEsol); by 0.01 eV on average and 0.02 at most with a finer k-mesh (6 holes, in PBEsol); by 0.04 eV on average and 0.14 at most with a cutoff of 600 eV and exact projectors (6 holes, in r²SCAN). At the top of a tall species the holes' distance moved one by 0.11 eV. No thicker slab of a metal was tested. No shift of a surface species from a free molecule was checked against measurements, and such a one also has the error of the face's vacuum level. The lines are for this coverage, and include the field of the species in the other cells. In three PBEsol tests outside metals, a quarter of the coverage moved a line by 0.14 to 0.37 eV, or 14 to 27% of the species' change to the vacuum level. A line also depends on its structure: bonds 0.02 Å shorter moved one molecule's Hf 4f by 0.22 eV.", "substrate": {"about": "Its own lines are of a hole in a supercell of 128 atoms of the bulk crystal, at the slab's calculated lattice. The scales' crystals have lattices of their own, so even a pure metal's line can differ a little from the one that sets its scale.", "binding_energy_eV": {"Ni 2p3/2": {"r²SCAN": 852.87, "RPBE": 852.87, "PBEsol": 852.87}, "Al 2p3/2": {"r²SCAN": 72.42, "RPBE": 72.48, "PBEsol": 72.46}}, "clean_face's_work_function_eV": {"r²SCAN": 4.83, "RPBE": 4.62, "PBEsol": 4.81}, "work_function_with_the_species_in_r²SCAN_eV": 3.47}, "lines": [{"line": "Si 2p3/2", "atom": "Si1", "which_is": "Si in SiMe3(OMe), bonded to O and 3 C", "atoms_like_it_with_itself": 1, "bond_lengths_ang": {"O": [1.73], "C": [1.85, 1.85, 1.87]}, "height_over_the_clean_face's_outermost_heavy_atom_ang": 3.6, "doubt": "With a hole in every cell the work function is under 2 eV, so the species probably draws too many electrons. In one such test, putting the holes twice as far apart cut those by 30%, and the line by 0.11 eV.", "binding_energy_eV": {"r²SCAN": 101.78, "RPBE": 101.75, "PBEsol": 101.68}, "shifts": [{"from": "free SiMe3(OMe)'s Si bonded to O and 3 C", "eV": {"r²SCAN": 0.29, "RPBE": 0.13, "PBEsol": 0.19}, "initial-state_part_in_r²SCAN_eV": 1.83, "final-state_part_in_r²SCAN_eV": -1.54}], "in_r²SCAN": {"bader_charge_without_and_with_the_hole_e": [2.88, 2.15], "species'_gain_of_bader_electrons_with_the_hole": 0.36, "correction_for_the_hole's_images_already_included_eV": -0.2}}, {"line": "O 1s", "atom": "O2", "which_is": "O in SiMe3(OMe), bonded to C and Si, and to Al of the surface", "atoms_like_it_with_itself": 1, "bond_lengths_ang": {"C": [1.45], "Si": [1.73], "surface Al": [2.08]}, "height_over_the_clean_face's_outermost_heavy_atom_ang": 2.4, "doubt": "With a hole in every cell the work function is under 2 eV, so the species probably draws too many electrons. In one such test, putting the holes twice as far apart cut those by 30%, and the line by 0.11 eV.", "binding_energy_eV": {"r²SCAN": 533.14, "RPBE": 533.07, "PBEsol": 533.17}, "shifts": [{"from": "free SiMe3(OMe)'s O bonded to C and Si", "eV": {"r²SCAN": 0.38, "RPBE": 0.19, "PBEsol": 0.3}, "initial-state_part_in_r²SCAN_eV": 2.73, "final-state_part_in_r²SCAN_eV": -2.35}], "in_r²SCAN": {"bader_charge_without_and_with_the_hole_e": [-1.46, -0.88], "species'_gain_of_bader_electrons_with_the_hole": 0.3, "correction_for_the_hole's_images_already_included_eV": -0.09}}, {"line": "C 1s", "atom": "C3", "which_is": "C in SiMe3(OMe), bonded to 3 H and O", "atoms_like_it_with_itself": 1, "bond_lengths_ang": {"H": [1.09, 1.09, 1.09], "O": [1.45]}, "height_over_the_clean_face's_outermost_heavy_atom_ang": 2.9, "doubt": "With a hole in every cell the work function is under 2 eV, so the species probably draws too many electrons. In one such test, putting the holes twice as far apart cut those by 30%, and the line by 0.11 eV.", "binding_energy_eV": {"r²SCAN": 286.52, "RPBE": 286.45, "PBEsol": 286.39}, "shifts": [{"from": "free SiMe3(OMe)'s C bonded to 3 H and O", "eV": {"r²SCAN": -0.79, "RPBE": -0.96, "PBEsol": -0.87}, "initial-state_part_in_r²SCAN_eV": 1.56, "final-state_part_in_r²SCAN_eV": -2.35}], "in_r²SCAN": {"bader_charge_without_and_with_the_hole_e": [0.37, -0.64], "species'_gain_of_bader_electrons_with_the_hole": 0.39, "correction_for_the_hole's_images_already_included_eV": -0.08}}, {"line": "C 1s", "atom": "C4", "which_is": "C in SiMe3(OMe), bonded to 3 H and Si", "atoms_like_it_with_itself": 3, "bond_lengths_ang": {"H": [1.09, 1.09, 1.09], "Si": [1.85]}, "height_over_the_clean_face's_outermost_heavy_atom_ang": 3.7, "doubt": "With a hole in every cell the work function is under 2 eV, so the species probably draws too many electrons. In one such test, putting the holes twice as far apart cut those by 30%, and the line by 0.11 eV.", "binding_energy_eV": {"r²SCAN": 284.71, "RPBE": 284.8, "PBEsol": 284.73}, "shifts": [{"from": "free SiMe3(OMe)'s C bonded to 3 H and Si", "eV": {"r²SCAN": -0.27, "RPBE": -0.37, "PBEsol": -0.33}, "initial-state_part_in_r²SCAN_eV": 1.31, "final-state_part_in_r²SCAN_eV": -1.58}], "in_r²SCAN": {"bader_charge_without_and_with_the_hole_e": [-0.78, -1.43], "species'_gain_of_bader_electrons_with_the_hole": 0.31, "range_of_the_like_atoms'_initial-state_shifts_from_this_one_eV": [-0.05, 0.25], "correction_for_the_hole's_images_already_included_eV": -0.21}}, {"line": "Al 2p3/2", "atom": "Al5", "which_is": "surface Al bonded to 6 Ni and 2 Al, and to O of the species", "atoms_like_it_with_itself": 1, "bond_lengths_ang": {"Ni": [2.5, 2.52, 2.52, 2.52, 2.82, 2.82], "Al": [2.87, 2.9], "species O": [2.08]}, "height_over_the_clean_face's_outermost_heavy_atom_ang": 0.4, "binding_energy_eV": {"r²SCAN": 72.87, "RPBE": 72.92, "PBEsol": 72.91}, "shifts": [{"from": "the substrate's own line", "eV": {"r²SCAN": 0.45, "RPBE": 0.44, "PBEsol": 0.45}, "initial-state_part_in_r²SCAN_eV": 0.63, "final-state_part_in_r²SCAN_eV": -0.18}], "in_r²SCAN": {"bader_charge_without_and_with_the_hole_e": [1.68, 0.3], "correction_for_the_hole's_images_already_included_eV": 0.0}}], "agreement_of_the_functionals": {"shifts_whose_sign_they_agree_on": 5, "shifts_whose_sign_they_disagree_on": 0, "their_mean_span": "0.12 eV, or 28% of the shifts' mean size"}, "clean_face's_top_atoms'_binding_energies_in_r²SCAN_eV": ["Al bonded to 6 Ni and 4 Al, 0.0 Å deep: 72.25", "Al bonded to 8 Ni and 6 Al, 2.1 Å deep: 72.27"], "structure": {"about": "In Å, with z along the outward normal. The atoms with lines are numbered, and the rest of the species and the slab's nearest atoms follow.", "cell_ang": [[11.43, 0.0, 0.0], [-5.715, 8.082, 0.0], [0.0, 0.0, 23.0]], "atoms": ["Si1 0.00 0.00 0.00", "O2 0.29 1.18 -1.22", "C3 1.02 2.33 -0.72", "C4 1.49 -1.10 0.08", "Al5 0.20 1.03 -3.30", "C -0.25 0.92 1.61", "H -0.55 0.19 2.36", "H -1.05 1.65 1.53", "H 0.65 1.42 1.98", "C -1.56 -0.92 -0.37", "H -1.49 -1.52 -1.28", "H -1.76 -1.60 0.47", "H -2.42 -0.26 -0.47", "H 1.39 -1.83 0.89", "H 2.41 -0.53 0.26", "H 1.63 -1.64 -0.86", "H 0.36 2.95 -0.11", "H 1.36 2.92 -1.58", "H 1.89 2.01 -0.15", "Ni 1.63 3.04 -3.85", "Ni -1.19 -0.98 -3.83", "Ni -1.20 3.04 -3.84", "Ni 1.62 -0.99 -3.83", "Ni -1.19 1.03 -5.74", "Ni 1.61 1.03 -5.74", "Al -2.64 1.03 -3.66", "Al 3.08 1.02 -3.67", "Al 3.07 5.06 -3.68", "Al 0.22 -0.99 -5.74", "Al 0.21 3.05 -5.74", "Al 0.21 5.07 -3.66", "Al 0.22 -3.02 -3.66", "Al -2.64 5.07 -3.65"]}, "run_times": ["the ground state of a slab in VASP, in PBEsol and then RPBE and then r²SCAN (82 atoms): 767 s on 16 vCPUs (Intel Xeon).", "a core hole of a slab in VASP, in PBEsol and then RPBE and then r²SCAN, 5 runs (82 atoms): 912 to 1,455 s each on 16 vCPUs (AMD EPYC, Intel Xeon)."]}